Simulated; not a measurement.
{"formula": "In2W3O12", "space_group": "Pbcn", "property": "surface energy and band edges", "of": {"face": "(1 0 0)", "termination": "O, with O at 0.85 Å and WO at 1.27 Å beneath it as cut"}, "method": {"name": "r²SCAN on a slab, with HSE06 for the band edges that are marked so", "program": "dft", "known_error": "In our tests on ten faces, ionisation energies were on average 0.4 eV off in HSE06 and 0.8 in r²SCAN, and up to 1.1 and 1.7 too low (MgO), and seven faces' affinities 0.3 and 0.4 eV off on average, and up to 0.9 and 1.2; the surface energy is untested."}, "notes": ["The band edges are the crystal's own, and leave out the face's states in the gap.", "The cut breaks 4.2 In–O (2.11 Å) bonds per nm², for the two new faces together.", "The slab is bare and stoichiometric. A learned potential (PET-OMat) chose its cut and starting positions, from which r²SCAN relaxed it, with its middle held. A reconstruction may have been missed.", "The values leave out spin–orbit coupling.", "The remaining notes are on the crystal's structure and ground state.", "In a wide-gap oxide of Ti, V, Nb, Ta, Mo or W, the gap in r²SCAN is typically 0 to 15% below the measured edge of absorption, by our tests."], "structure": {"cell": {"a": 13.412, "b": 9.7, "c": 9.796}, "sites": [["In", "8d", 0.1191, 0.2508, 0.0362], ["W", "4c", 0, 0.5243, 0.25], ["W", "8d", 0.1453, 0.1012, 0.3791], ["O", "8d", 0.0282, 0.175, 0.4184], ["O", "8d", 0.0574, 0.3718, 0.876], ["O", "8d", 0.0924, 0.4181, 0.1742], ["O", "8d", 0.1402, 0.0798, 0.9039], ["O", "8d", 0.1736, 0.1334, 0.2049], ["O", "8d", 0.2372, 0.1749, 0.4866]], "relaxed_in": "r²SCAN", "starting_structure": "a calculated one from the Materials Project", "slab": {"atoms": 136, "thickness_A": 26.8, "surface_cell": {"a": 9.7, "b": 9.8, "gamma": 90.0}}}, "values": {"surface_energy_J_per_m2": 0.41, "ionisation_energy_eV": 8.81, "electron_affinity_eV": 3.74, "ionisation_energy_hse06_eV": 9.6, "electron_affinity_hse06_eV": 3.44, "gap_at_face_eV": 4.45, "filled_surface_states_above_valence_top_eV": 0.48, "empty_surface_states_below_conduction_bottom_eV": 0.15, "tensile_surface_stress_averaged_over_directions_N_per_m": 0.8, "outer_atoms_move_out_from_slab_middle_A": {"O": -0.19}}, "ground_state": {"method": "r²SCAN", "program": "dft", "energy_above_hull_meV_per_atom": 9, "magnetic_order": "none"}, "run_times": {"this_property": ["The learned potential PET-OMat, first guess at the structure, which DFT may not use (68 atoms): 24 s on 4 vCPUs (AMD EPYC).", "The learned potential PET-OMat, screening and relaxations of candidate slabs, 6 runs: from 8 s (at most 128 atoms) to 13 min (at most 200 atoms, 8 faces) on 16 vCPUs, summing to 31 min.", "r²SCAN relaxation in a fixed cell, 7 runs (4 k-points, cell with vacuum): from 36 s (68 atoms, 7 steps) to 6.9 min (204 atoms, 10 steps) on 16 vCPUs (AMD EPYC), summing to 24 min.", "r²SCAN single point, 12 runs: from 15 s (68 atoms, 18 k-points) to 2.9 min (204 atoms, 4 k-points, cell with vacuum) on 16 vCPUs (AMD EPYC), summing to 13 min.", "r²SCAN single point with band energies, 4 runs: from 11 s (68 atoms, 8 k-points, bands at 1 k-point) to 11 min (204 atoms, 4 k-points, bands at 12 k-points, cell with vacuum) on 16 vCPUs (AMD EPYC), summing to 19 min.", "r²SCAN single point with band energies (68 atoms, 4 k-points, bands at 1 k-point): 30 s on 4 vCPUs (AMD EPYC).", "HSE06 single point with band energies (68 atoms, 4 k-points, bands at 1 k-point): 50 s on 32 vCPUs (AMD EPYC).", "HSE06 single point, 2 runs (cell with vacuum): 1.9 min (68 atoms, 4 k-points) and 3.2 min (136 atoms, 2 k-points) on 16 vCPUs (AMD EPYC).", "Together these used 25 vCPU-hours.", "These runs were for 4 cuts of its faces together."]}}